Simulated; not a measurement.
{"material": "In₂Se₃-tet on CdI₂", "family": "stacked monolayers of unlike semiconductors", "design": {"first": "CdI2", "second": "In2Se3-tet"}, "what": "The band offsets of one monolayer on another. The barrier for an electron is the second sheet's conduction edge less the first's, and for a hole the first's valence edge less the second's. Where a sheet's two faces are of different elements, the one named last faces the other sheet. A polar sheet's free structure may be given either way up. No sheet's stability was tested. Structures are Cartesian, in Å.", "method": "The programs are VASP 6.6.1 (our patched build r9) and our DFT code, both without spin polarisation. Each free sheet is relaxed in r²SCAN+rVV10 in VASP, within its structure type, after a rough relaxation in PBEsol. Its band edges against the vacuum are from HSE06 in VASP, plus a shift by spin–orbit coupling. Its r²SCAN edges, which are given for comparison, are also VASP's, without the coupling. For CdI₂, the spin–orbit shift is from r²SCAN in VASP. For In₂Se₃-tet, the spin–orbit shift is from r²SCAN in VASP. The rise in the vacuum level across In₂Se₃-tet is from HSE06 in VASP, without the coupling. A slightly strained common cell gives the spacing, the binding and the dipole that joining makes, which is added to the offsets. The stack is relaxed in r²SCAN+rVV10 in VASP, with no dipole correction, and then in our DFT code, with a dipole correction, to forces of 0.03 eV/Å. Its binding and dipole are from single points in r²SCAN+rVV10 in our DFT code, with a dipole correction and without spin–orbit coupling. The common cell stands for a twisted or incommensurate stack, on which the spacing and binding depend. The sheets' mixing of states and screening of each other are left out, as are excitons, and an alloy is one ordered cell. The check against measurements used only VASP, with spin–orbit shifts from r²SCAN, so the steps in our DFT code are untested against measurement.", "check_against_measurements": {"summary": "No barrier for electrons was scored against a measurement in this family. Five between dichalcogenides of Mo, W or Pt were missed by 0.07 eV on average (Baranowski 2017, Li 2021, Catanzaro 2023, Zhao 2024, Zhang 2025). The one that was found for another sheet, from MoS₂ into BN, is converted from two measurements for holes that disagree (Xing 2020, Huberich 2026), and the calculation is 1.3 eV under their mean. The barrier for holes failed its check, mostly through doubtful measurements that it missed by up to 2.8 eV, as from WSe₂ into SnS₂ (Zribi 2019). It was 0.4 to 0.5 eV too small into BN from three dichalcogenides (Ulstrup 2019, Sushko 2020, Magorrian 2022), and 0.4 too large from MoSe₂ into PbI₂ (Xiao 2020). From WS₂ into GaS it is 0.97 eV, against 0.58 for stoichiometric GaS and 0.92 for a sulphur-poor film (Lu 2021). The least change below is a guess from those misses. No binding energy was checked.", "properties": {"barrier for electrons": {"bar": "unchecked", "least_change_taken_as_resolved": "0.6 eV"}}, "failed": {"barrier for holes": "an error in a change of 1.12 eV, against a bar of 0.35 and 1.07 for predicting no change, mostly through three doubtful measurements among nine"}}, "caution": "Some of these results are doubtful; see the notes after them.", "first": {"name": "CdI2", "formula": "CdI2", "structure_type": "octahedra, like CdI₂", "edges_against_the_facing_vacuum_eV": {"r2SCAN": {"valence": -6.634, "conduction": -3.728}, "HSE06": {"valence": -6.962, "conduction": -3.538}, "HSE06_with_spin_orbit_shift": {"valence": -6.631, "conduction": -3.515}}, "edges_in_this_cell's_zone": ["Γ", "M"], "gap_eV": 3.116, "least_direct_gap_eV": 3.469, "vacuum_rise_from_far_to_facing_side_eV": 0.0, "before_relaxing": {"symbols": ["I", "Cd", "I"], "cell": [[4.0469, 0.0, 0.0], [-2.02345, 3.504718, 0.0], [0.0, 0.0, 17.193598]], "positions": [[0.0, 2.336479, 7.0], [0.0, 0.0, 8.596799], [2.02345, 1.168239, 10.193598]]}, "relaxed": {"symbols": ["I", "Cd", "I"], "cell": [[4.252142, 0.0, 0.0], [-2.126071, 3.682463, 0.0], [0.0, 0.0, 17.452875]], "positions": [[-0.0, 2.454975, 7.0], [-0.0, 0.0, 8.726437], [2.126071, 1.227488, 10.452875]]}}, "second": {"name": "In2Se3-tet", "formula": "In2Se3", "structure_type": "the polar α form, whose octahedral In is nearer the other sheet for oct, and whose tetrahedral In for tet", "edges_against_the_facing_vacuum_eV": {"r2SCAN": {"valence": -5.31, "conduction": -4.104}, "HSE06": {"valence": -5.556, "conduction": -3.999}, "HSE06_with_spin_orbit_shift": {"valence": -5.501, "conduction": -3.997}}, "edges_in_this_cell's_zone": ["Γ", "Γ"], "gap_eV": 1.504, "least_direct_gap_eV": 1.504, "vacuum_rise_from_far_to_facing_side_eV": -1.433, "before_relaxing": {"symbols": ["Se", "In", "Se", "In", "Se"], "cell": [[4.0348, 0.0, 0.0], [-2.0174, 3.494239, 0.0], [0.0, 0.0, 20.217328]], "positions": [[0.0, 0.0, 7.0], [0.0, 2.329493, 8.199109], [0.0, 2.329493, 10.819109], [2.0174, 1.164746, 12.018218], [0.0, 0.0, 13.217328]]}, "relaxed": {"symbols": ["Se", "In", "Se", "In", "Se"], "cell": [[4.032916, 0.0, 0.0], [-2.016458, 3.492607, 0.0], [0.0, 0.0, 20.744168]], "positions": [[0.0, 0.0, 7.0], [-0.0, 2.328405, 8.237844], [-0.0, 2.328405, 10.748834], [2.016458, 1.164202, 12.42927], [0.0, 0.0, 13.744168]]}}, "alignment": "type I, with both carriers lowest in In₂Se₃-tet", "barriers_from_first_into_second_eV": {"electron": -0.437, "hole": -1.175}, "stack": {"principal_strains": [[-0.0064, -0.0064], [0.0065, 0.0065]], "spacing_A": 3.636, "rigid_binding_meV_per_A2": 10.63, "rise_of_second_sheet_by_the_dipole_eV": 0.045, "before_relaxing": {"symbols": ["I", "Cd", "I", "I", "Cd", "I", "I", "Cd", "I", "I", "Cd", "I", "I", "Cd", "I", "I", "Cd", "I", "I", "Cd", "I", "I", "Cd", "I", "I", "Cd", "I", "I", "Cd", "I", "I", "Cd", "I", "I", "Cd", "I", "Se", "In", "Se", "In", "Se", "Se", "In", "Se", "In", "Se", "Se", "In", "Se", "In", "Se", "Se", "In", "Se", "In", "Se", "Se", "In", "Se", "In", "Se", "Se", "In", "Se", "In", "Se", "Se", "In", "Se", "In", "Se", "Se", "In", "Se", "In", "Se", "Se", "In", "Se", "In", "Se", "Se", "In", "Se", "In", "Se", "Se", "In", "Se", "In", "Se", "Se", "In", "Se", "In", "Se", "Se", "In", "Se", "In", "Se"], "cell": [[14.635673, 0.0, 0.0], [-7.317838, 12.674865, 0.0], [0.0, 0.0, 27.671043]], "positions": [[-1.219641, 10.562387, 7.0], [-3.658919, 10.562387, 8.726437], [-2.439279, 8.44991, 10.452875], [-1.21964, 6.337432, 7.0], [-3.658919, 6.337432, 8.726437], [-2.439279, 4.224955, 10.452875], [2.439278, 8.44991, 7.0], [-1e-06, 8.44991, 8.726437], [1.219639, 6.337432, 10.452875], [6.098196, 10.562387, 7.0], [3.658917, 10.562387, 8.726437], [4.878557, 8.44991, 10.452875], [2.439278, 4.224955, 7.0], [-0.0, 4.224955, 8.726437], [1.21964, 2.112477, 10.452875], [6.098196, 6.337432, 7.0], [3.658918, 6.337432, 8.726437], [4.878558, 4.224955, 10.452875], [-4.878559, 8.44991, 7.0], [7.317836, 8.44991, 8.726437], [8.537476, 6.337432, 10.452875], [2.439278, 0.0, 7.0], [0.0, 0.0, 8.726437], [-6.098198, 10.562387, 10.452875], [6.098197, 2.112477, 7.0], [3.658918, 2.112477, 8.726437], [4.878558, 0.0, 10.452875], [9.757115, 4.224955, 7.0], [7.317836, 4.224955, 8.726437], [8.537476, 2.112477, 10.452875], [9.757115, 0.0, 7.0], [7.317836, 0.0, 8.726437], [1.219639, 10.562387, 10.452875], [-1.21964, 2.112477, 7.0], [10.976754, 2.112477, 8.726437], [12.196394, 0.0, 10.452875], [12.13112, 3.094969, 13.926875], [10.442389, 1.469986, 15.164719], [10.442389, 1.469986, 17.675709], [9.879478, 3.744962, 19.356145], [12.13112, 3.094969, 20.671043], [9.316567, 6.019938, 13.926875], [7.627836, 4.394955, 15.164719], [7.627836, 4.394955, 17.675709], [7.064926, 6.669931, 19.356145], [9.316567, 6.019938, 20.671043], [8.190747, 2.119979, 13.926875], [6.502015, 0.494996, 15.164719], [6.502015, 0.494996, 17.675709], [5.939105, 2.769972, 19.356145], [8.190747, 2.119979, 20.671043], [6.502015, 8.944906, 13.926875], [4.813283, 7.319923, 15.164719], [4.813283, 7.319923, 17.675709], [4.250373, 9.5949, 19.356145], [6.502015, 8.944906, 20.671043], [5.376194, 5.044948, 13.926875], [3.687462, 3.419965, 15.164719], [3.687462, 3.419965, 17.675709], [3.124552, 5.694941, 19.356145], [5.376194, 5.044948, 20.671043], [4.250373, 1.14499, 13.926875], [-4.756196, 12.194871, 15.164719], [-4.756196, 12.194871, 17.675709], [1.998732, 1.794983, 19.356145], [4.250373, 1.14499, 20.671043], [3.687462, 11.869875, 13.926875], [1.99873, 10.244892, 15.164719], [1.99873, 10.244892, 17.675709], [1.43582, 12.519868, 19.356145], [3.687462, 11.869875, 20.671043], [2.561641, 7.969917, 13.926875], [0.87291, 6.344934, 15.164719], [0.87291, 6.344934, 17.675709], [0.309999, 8.61991, 19.356145], [2.561641, 7.969917, 20.671043], [1.435821, 4.069958, 13.926875], [-0.252911, 2.444975, 15.164719], [-0.252911, 2.444975, 17.675709], [-0.815821, 4.719952, 19.356145], [1.435821, 4.069958, 20.671043], [0.31, 0.17, 13.926875], [5.939104, 11.219882, 15.164719], [5.939104, 11.219882, 17.675709], [12.694031, 0.819993, 19.356145], [0.31, 0.17, 20.671043], [-0.252912, 10.894885, 13.926875], [-1.941643, 9.269903, 15.164719], [-1.941643, 9.269903, 17.675709], [-2.504553, 11.544879, 19.356145], [-0.252912, 10.894885, 20.671043], [-1.378732, 6.994927, 13.926875], [11.568209, 5.369944, 15.164719], [11.568209, 5.369944, 17.675709], [-3.630374, 7.64492, 19.356145], [-1.378732, 6.994927, 20.671043], [-4.193285, 9.919896, 13.926875], [8.753656, 8.294913, 15.164719], [8.753656, 8.294913, 17.675709], [8.190746, 10.569889, 19.356145], [-4.193285, 9.919896, 20.671043]]}, "relaxed": {"symbols": ["I", "Cd", "I", "I", "Cd", "I", "I", "Cd", "I", "I", "Cd", "I", "I", "Cd", "I", "I", "Cd", "I", "I", "Cd", "I", "I", "Cd", "I", "I", "Cd", "I", "I", "Cd", "I", "I", "Cd", "I", "I", "Cd", "I", "Se", "In", "Se", "In", "Se", "Se", "In", "Se", "In", "Se", "Se", "In", "Se", "In", "Se", "Se", "In", "Se", "In", "Se", "Se", "In", "Se", "In", "Se", "Se", "In", "Se", "In", "Se", "Se", "In", "Se", "In", "Se", "Se", "In", "Se", "In", "Se", "Se", "In", "Se", "In", "Se", "Se", "In", "Se", "In", "Se", "Se", "In", "Se", "In", "Se", "Se", "In", "Se", "In", "Se", "Se", "In", "Se", "In", "Se"], "cell": [[14.635673, 0.0, 0.0], [-7.317838, 12.674865, 0.0], [0.0, 0.0, 27.922878]], "positions": [[-1.221623, 10.540117, 7.08627], [-3.666899, 10.550666, 8.839237], [-2.455201, 8.454246, 10.566309], [-1.209662, 6.350278, 7.089827], [10.967291, 6.347445, 8.782198], [-2.462225, 4.259176, 10.51289], [2.428649, 8.446509, 7.100822], [-0.002391, 8.446599, 8.847092], [1.21003, 6.33292, 10.584463], [6.093428, 10.568076, 7.102397], [3.657334, 10.568589, 8.826592], [4.858111, 8.435374, 10.559865], [2.422621, 4.226401, 7.087077], [0.005456, 4.232245, 8.833567], [1.227188, 2.111088, 10.570229], [6.067342, 6.353707, 7.049998], [3.643885, 6.335374, 8.820152], [4.878232, 4.187432, 10.496584], [9.748443, 8.466116, 7.082887], [7.295477, 8.456309, 8.815131], [8.495278, 6.326165, 10.48392], [2.429947, -0.011959, 7.102208], [0.003211, 0.00457, 8.848609], [-6.115518, 10.556349, 10.580354], [6.081166, 2.092461, 7.025414], [3.657852, 2.096851, 8.799869], [4.908918, -0.0213, 10.528985], [9.765373, 4.240326, 7.014276], [7.30604, 4.222808, 8.711496], [8.548462, 2.123932, 10.445258], [9.770052, -0.017722, 7.048178], [7.323743, -0.01299, 8.763945], [1.244536, 10.572153, 10.551381], [13.436397, 2.118966, 7.081922], [10.985181, 2.124704, 8.751007], [12.202448, 0.035515, 10.541865], [12.127082, 3.063099, 14.191903], [10.440909, 1.448941, 15.42603], [10.436409, 1.467527, 17.934133], [9.882704, 3.745227, 19.6262], [12.148442, 3.086157, 20.883116], [9.342648, 6.002526, 14.212747], [7.637314, 4.408129, 15.447019], [7.633966, 4.39485, 17.954384], [7.070418, 6.66993, 19.597991], [9.329306, 6.035675, 20.894704], [8.178324, 2.123782, 14.239898], [6.473416, 0.490093, 15.419835], [6.500716, 0.501122, 17.928164], [5.937149, 2.772707, 19.617008], [8.190186, 2.112226, 20.909654], [6.523887, 8.947338, 14.150101], [4.816997, 7.353615, 15.390443], [4.820256, 7.323496, 17.900265], [4.254135, 9.585304, 19.556869], [6.510454, 8.957247, 20.862225], [5.402214, 5.069104, 14.206046], [3.688218, 3.445282, 15.400066], [3.694683, 3.427424, 17.909278], [3.119978, 5.695582, 19.567873], [5.366297, 5.056464, 20.89128], [4.244573, 1.173421, 14.175529], [-4.763309, 12.193698, 15.361174], [-4.753264, 12.197313, 17.87293], [1.992549, 1.799126, 19.551572], [4.23188, 1.141624, 20.874249], [3.664037, 11.862603, 14.17068], [1.975574, 10.238668, 15.386316], [1.994171, 10.246709, 17.896171], [1.439406, 12.514524, 19.601226], [3.69939, 11.853728, 20.87301], [2.566944, 7.981088, 14.145111], [0.886556, 6.348182, 15.374018], [0.877325, 6.344917, 17.884612], [0.315268, 8.619889, 19.555893], [2.562241, 7.970271, 20.864089], [1.447462, 4.074925, 14.148835], [-0.231373, 2.433294, 15.374222], [-0.251489, 2.443312, 17.885087], [-0.816869, 4.72331, 19.566721], [1.430992, 4.068741, 20.863462], [0.306788, 0.165564, 14.125522], [5.939702, 11.221763, 15.364524], [5.937602, 11.219648, 17.876013], [12.693921, 0.813539, 19.566836], [0.314331, 0.163605, 20.850197], [-0.27898, 10.904858, 14.170416], [-1.948207, 9.250815, 15.376613], [-1.940421, 9.267902, 17.887155], [-2.500133, 11.54967, 19.565317], [-0.256918, 10.885187, 20.874185], [-1.371423, 6.973918, 14.153426], [-3.035141, 5.349257, 15.411458], [-3.063988, 5.36161, 17.920109], [-3.620255, 7.650811, 19.571868], [-1.368866, 6.999871, 20.867403], [-4.185583, 9.917591, 14.139008], [8.769642, 8.302826, 15.386799], [8.761323, 8.28924, 17.896936], [8.196615, 10.570201, 19.538411], [-4.192823, 9.929163, 20.857223]]}}, "notes_on_the_results": {"warnings": ["One barrier is too near zero for this method to settle the type of alignment."]}, "run_times": ["relaxation in r²SCAN+rVV10, in our DFT code (101 atoms): 119 s on 16 vCPUs (AMD EPYC).", "single point in r²SCAN+rVV10, in our DFT code, 3 runs (36 to 101 atoms): 29 to 76 s each on 16 vCPUs (AMD EPYC)."]}